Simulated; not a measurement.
{"formula": "Sr2Sb", "space_group": "I4/mmm", "property": "electric field gradients and quadrupole couplings", "method": {"name": "r²SCAN+rVV10", "program": "dft", "known_error": "In our tests on 74 crystals, 83 quadrupole couplings of various elements lay typically 10% from the measured ones, and within 25% four times in five, though small ones can be far off."}, "notes": ["The gradients are for atoms at rest. Vzz is the tensor's principal value of largest size. A coupling is the size of eQVzz/h, for the isotope's tabulated quadrupole moment Q (Stone, IAEA, INDC(NDS)-0833, 2021). A site's number counts its element's sites in the structure's order.", "Spin–orbit coupling is left out, which can move the gradients at and beside Sb. In our tests it moved some heavy elements' by next to nothing, and Bi's in Bi₂Se₃ by over half."], "caution": "Some of these results are doubtful; see the notes after them.", "structure": {"cell": {"a": 5.008, "c": 17.744}, "sites": [["Sr", "4c", 0, 0.5, 0], ["Sr", "4e", 0, 0, 0.1779], ["Sb", "4e", 0, 0, 0.3652]], "relaxed_in": "r²SCAN+rVV10", "starting_structure": "a calculated one from the Materials Project"}, "values": {"sites": {"Sr1": {"Vzz_1e21_V_per_m2": -2.2, "asymmetry": 0.07, "isotope": "87Sr", "quadrupole_coupling_size_MHz": 16.2, "highest_NQR_line_MHz": 2.7}, "Sr2": {"Vzz_1e21_V_per_m2": -2.66, "asymmetry": 0.0, "isotope": "87Sr", "quadrupole_coupling_size_MHz": 19.6, "highest_NQR_line_MHz": 3.27}, "Sb": {"Vzz_1e21_V_per_m2": -3.47, "asymmetry": 0.0, "Vzz_axis": "along c (towards a neighbouring Sr)", "isotope": "121Sb", "quadrupole_coupling_size_MHz": 45.6, "highest_NQR_line_MHz": 13.7}}}, "ground_state": {"method": "r²SCAN+rVV10", "program": "dft", "energy_above_hull_meV_per_atom": 30, "magnetic_order": "none"}, "notes_on_the_results": {"notes": ["By Löwdin's projections, Sb's p orbital along the axis of Vzz holds 1.35 electrons, and the two across it 1.34 each on average. These counts move charge from anions to cations, so they compare only between sites with like neighbours, and to about 0.03 electron. In our tests an imbalance of under 0.2 electron followed the gradient poorly.", "At Sr1 and Sr2, a coarser mesh of k-points may change the gradient by up to a quarter, or by 0.04 × 10²¹ V/m² where it is small."]}, "run_times": {"this_property": ["r²SCAN+rVV10 single point with electric field gradients, 2 runs (6 atoms): 9 s (972 k-points) and 10 s (1,728 k-points) on 16 vCPUs (AMD EPYC).", "r²SCAN+rVV10 single point (6 atoms, 392 k-points): 16 s on 4 vCPUs (AMD EPYC).", "Together these used 6.1 vCPU-minutes."]}}